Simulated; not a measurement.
{"formula": "Mg2GeO4", "space_group": "Imma", "property": "refractive index and optical absorption", "method": {"name": "r²SCAN by independent particles, moved to HSE06's gap, without excitons, local fields, phonons or spin–orbit coupling", "program": "dft", "known_error": "In our tests on 54 crystals with direct gaps over 1.2 eV, it missed the refractive index measured below the gap by 3% on average, while Abbe numbers were about a quarter too high, and absorption near the edge was often only half the measured."}, "notes": ["The remaining notes are on the crystal's structure and ground state.", "The gap in r²SCAN is typically 20 to 30% too narrow, by our tests."], "values": {"refractive_index_at_long_wavelengths": 1.74, "electronic_permittivity": 3.04, "refractive_index_at_589_nm": 1.76, "refractive_index_at_589_nm_by_polarisation": {"along a": 1.74, "along b": 1.78, "along c": 1.77}, "birefringence_at_long_wavelengths": 0.035, "birefringence_at_589_nm": 0.037, "abbe_number": 53, "onset_of_direct_absorption_at_1_per_μm_eV": 5.09, "onset_above_band_gap_eV": 0.16, "onset_of_direct_absorption_at_10_per_μm_eV": 6.18, "direct_absorption_at_589_nm_per_μm": 0, "efficiency_of_an_ideal_solar_cell_0.5_μm_thick_by_direct_absorption_percent": 0.0}, "measured": ["Measured on Mg2GeO4 (Fd-3m): refractive index 1.769 (powder, at 589 nm, grain immersion in white light).", "Measured on Mg2GeO4 (spinel, Fd-3m): refractive index 1.768 (at 589 nm)."], "structure": {"cell": {"a": 5.891, "b": 5.871, "c": 8.355}, "sites": [["Mg", "4c", 0.25, 0.25, 0.25], ["Mg", "4e", 0, 0.25, 0.6396], ["Ge", "4a", 0, 0, 0], ["O", "8h", 0, 0.0141, 0.2208], ["O", "8i", 0.2221, 0.25, 0.0007]], "relaxed_in": "r²SCAN", "starting_structure": "a guess, made by putting other elements into another crystal's structure, and relaxing or resizing it with learned potentials"}, "ground_state": {"method": "r²SCAN", "program": "dft", "energy_above_hull_meV_per_atom": 52, "magnetic_order": "none"}, "notes_on_the_results": {"notes": ["Every transition is moved up by 1.09 eV, which makes the least direct gap 5.06 eV, as in HSE06. The band gap in HSE06 is 4.93 eV, and without phonons nothing is absorbed between the two.", "The transition across r²SCAN's least direct gap, at Γ, is allowed: its Kane energy 2|p|²/m is 3.89 eV, as a mean over polarisations (6.1 along a, 5.6 along b and 0.00 along c). That is summed over the 2 transitions within about 0.03 eV of the lowest.", "Some polarisation reaches 1 per μm at 5.07 eV, and at 5.38 eV all of them do, a spread of 0.30 eV. By axis, it is first reached at 5.08 eV along a, 5.07 eV along b and 5.38 eV along c.", "The onsets share the error of HSE06's gap. In our tests on crystals other than halides to which it gave 4 to 6 eV, HSE06 missed 14 measured band gaps by 0.4 eV on average, nearly always too narrow, and 28 edges of absorption by as much, either way.", "The remaining notes are on the crystal's structure and ground state.", "The crystal lies 52 meV per atom above another structure of this formula, a measured one (COD 9010486) in space group Fd-3m."]}, "run_times": {"this_property": ["HSE06 single point with band energies (14 atoms, 48 k-points, bands at 5 k-points): 15 s on 16 vCPUs (AMD EPYC).", "r²SCAN single point with independent-particle optics, 2 runs (14 atoms, 5×5×5 k-mesh): 12 s (1 k-point for the optics, 23 empty bands) and 2.2 min (36 empty bands) on 4 vCPUs (AMD EPYC).", "Together these used 14 vCPU-minutes."]}}